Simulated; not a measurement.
{"formula": "YScZn4", "space_group": "P6/mmm", "property": "optical response and colour of a metal", "method": {"name": "r²SCAN", "program": "dft", "known_error": "In our tests on 21 metals, its reflectance near 633 nm missed the measured one by 4 percentage points in the median, but by 19 to 28 in copper, TiN and AuAl₂, and in an earlier test by 38 in VN."}, "notes": ["The spectrum is that of independent particles, without local fields or spin–orbit coupling. The free electrons' damping isn't calculated, but taken as 0.1 eV. The transitions between bands are smeared by 0.1 eV, and their lifetimes, which would smooth peaks and dips, are left out.", "A reflectance is a flat surface's at normal incidence, and the colour is that of its mirror reflection in daylight. They and ε are means over polarisations. The film is free-standing and has that mean ε, and the sunlight is AM1.5G. The sphere is far smaller than the wavelength, and a value for a range is a mean over photon energy. The dip is the lowest clear local minimum from 390 to 750 nm, and its place is only rough.", "The lowest plasmon is taken as the first energy at which ε₁ rises through zero with an ε₂ under 2, or under 5 if that zero is sharp. The strongest peak of energy loss can lie far higher. Over 8 eV ε₁ often grazes zero, so the plasmon can be many eV wide, and another zero could have counted. Its energy hasn't been tested against measurement."], "values": {"unscreened_plasma_energy_of_free_electrons_eV": 4.66, "least_unscreened_plasma_energy_over_polarisations_eV": 4.58, "polarisation_of_plasmon_and_onset": "none, as they are those of the mean ε", "lowest_plasmon_eV": 13.54, "interband_onset_eV": null, "reflectance_percent": {"450 nm": 42, "550 nm": 49, "633 nm": 57, "650 nm": 58}, "permittivity_at_633_nm": {"ε1": -6.7, "ε2": 12}, "dip_in_reflectance": {"wavelength_nm": 390, "reflectance_percent": 31}, "interband_ε2": {"0.5 eV": 49, "0.75 eV": 58, "1 eV": 30, "1.25 eV": 22, "1.5 eV": 18, "2 eV": 11, "3 eV": 6.6, "5 eV": 9.9}, "plasmonic_quality_−ε1/ε2_at_633_nm": 0.54, "colour_CIELAB": {"L*": 76, "a*": 3, "b*": 9, "C*": 10}, "sunlight_absorbed_by_an_opaque_piece_percent": 40, "daylight_through_a_10_nm_film_percent": 41, "width_of_hyperbolic_range_eV": 0.0, "absorption_of_a_small_sphere_in_water_um2_per_um3": {"400 to 700 nm": 26, "700 to 1350 nm": 6.3}, "mean_interband_ε2_from_800_to_2500_nm": 35}, "structure": {"cell": {"a": 4.341, "c": 6.82}, "sites": [["Y", "1a", 0, 0, 0], ["Sc", "1b", 0, 0, 0.5], ["Zn", "4h", "1/3", "2/3", 0.2848]], "relaxed_in": "r²SCAN", "starting_structure": "a guess, made by putting other elements into another crystal's structure, and relaxing or resizing it with learned potentials"}, "ground_state": {"method": "r²SCAN", "program": "dft", "energy_above_hull_meV_per_atom": 0, "magnetic_order": "none"}, "notes_on_the_results": {"notes": ["The free electrons' plasma energy is 4.66 eV (4.7 across c and 4.6 along c). The mean ε₁ first rises through zero at 2.90 eV, but with an ε₂ of 7.1 that is too damped to count as a plasmon. The lowest zero that is sharp, or has little loss, is the plasmon at 13.54 eV.", "Up to 8 eV, the mean ε₂ of the transitions between bands has local peaks of 55 at 0.7 eV and 11 at 5.4 eV. It is already over 1 at 0.3 eV, the lowest energy that is looked at, so no onset is given. A clear window, in which it stays under 1 just above the plasmon, is looked for only where the plasmon lies under 5 eV.", "At 633 nm, by axis, ε is −3.9 + 8.1i across c and −12 + 21i along c. Depending on the polarisation, it reflects 52% across c and 67% along c, a contrast of 16 points by the unrounded values.", "Between 0.5 and 5 eV, a small sphere of it in water absorbs with its most prominent peak at 3.00 eV, where its cross-section for each volume is 36 μm² per μm³ and ε is −2.5 + 5.9i for the polarisation that absorbs most. By 5 eV that cross-section has risen further, to 49. The sphere's plasmon needs ε₁ near −3.5 and a small ε₂.", "From 2.30 eV to 3.70 eV, ε₁ is negative for one polarisation and positive for another, and that is the widest of several such stretches. But to count as hyperbolic it has to be larger in size than ε₂ in both, and no such range is 0.05 eV wide. Within that stretch it comes nearest at 3.48 eV, where ε is 5.5 + 9.8i across c and −2.6 + 5.7i along c."]}, "run_times": {"this_property": ["r²SCAN single point with independent-particle optics (6 atoms, 700 k-points, 43 empty bands, k·p interpolation between the k-points): 6.2 min on 4 vCPUs (AMD EPYC)."]}}